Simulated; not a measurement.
{"formula": "Na2B12H12", "space_group": "P2_1/c", "property": "dielectric response", "method": {"name": "r²SCAN perturbation theory, at 0 K", "program": "dft", "known_error": "In our tests against measurements, in r²SCAN, electronic permittivities of main-group and closed-shell compounds were typically 4% too high (65 crystals), and static ones under 20 were 4% off (85, mostly measured at room temperature)."}, "notes": ["Harmonic stretches of bonds to H lie several per cent above the real ones.", "The indices and the reflectance, at normal incidence, hold well below the gap and above the vibrations, and the polarisability is by Clausius and Mossotti's relation. A single permittivity is a mean over directions, and the single index and the reflectance follow from the mean electronic permittivity. The principal indices are listed lowest first, and the birefringence is their spread.", "Tensors have x along a and y in the plane of a and b, and a Born tensor is that of the atom at its site's listed position, with a row for each direction of the field. An element's sites are numbered in the structure's order.", "The listed frequencies are harmonic, at Γ and transverse, with each degenerate set given once. Stability away from Γ wasn't calculated.", "The remaining notes are on the crystal's structure and ground state.", "The gap in r²SCAN is typically 20 to 30% too narrow, by our tests."], "caution": "Some of these results are doubtful; see the notes after them.", "structure": {"cell": {"a": 7.05, "b": 10.478, "c": 9.389, "beta": 132.5}, "sites": [["Na", "4e", 0.1167, 0.1852, 0.4761], ["B", "4e", 0.2098, 0.0278, 0.7799], ["B", "4e", 0.2716, 0.0604, 0.9928], ["B", "4e", 0.2606, 0.6001, 0.4265], ["B", "4e", 0.4196, 0.1546, 0.933], ["B", "4e", 0.4005, 0.6051, 0.3249], ["B", "4e", 0.5012, 0.5515, 0.6712], ["H", "4e", 0.0008, 0.0478, 0.6244], ["H", "4e", 0.1071, 0.0993, 0.9871], ["H", "4e", 0.0906, 0.671, 0.3737], ["H", "4e", 0.3649, 0.2357, 0.3852], ["H", "4e", 0.3319, 0.6793, 0.2011], ["H", "4e", 0.4959, 0.5861, 0.79]], "relaxed_in": "r²SCAN", "starting_structure": "a measured one from the Crystallography Open Database"}, "values": {"static_permittivity": 4.44, "electronic_permittivity": 2.69, "ionic_permittivity": 1.75, "refractive_index": 1.64, "principal_refractive_indices": [1.624, 1.643, 1.656], "birefringence": 0.032, "reflectance_below_the_gap": 0.059, "electronic_polarisability_Å3_per_formula_unit": 22.0, "static_permittivity_tensor": [[4.19, 0, -0.58], [0, 4.01, 0], [-0.58, 0, 5.11]], "electronic_permittivity_tensor": [[2.64, 0, 0.02], [0, 2.7, 0], [0.02, 0, 2.74]], "born_charges_e": [{"site": "Na", "mean": 1.18, "tensor": [[0.98, 0.28, 0.05], [0.27, 1.2, 0.02], [0.07, 0.02, 1.35]]}, {"site": "B1", "mean": 0.03, "tensor": [[-0.03, -0.02, 0.09], [-0.04, -0.11, -0.06], [0.2, -0.09, 0.23]]}, {"site": "B2", "mean": 0.08, "tensor": [[0.35, -0.15, 0.03], [-0.19, -0.04, 0], [0, 0, -0.06]]}, {"site": "B3", "mean": 0.09, "tensor": [[0.21, -0.24, 0.13], [-0.22, 0.13, -0.07], [0.1, -0.07, -0.07]]}, {"site": "B4", "mean": 0.03, "tensor": [[-0.13, -0.05, 0.04], [0.01, 0.3, -0.09], [0.01, -0.12, -0.07]]}, {"site": "B5", "mean": 0.04, "tensor": [[-0.09, 0.04, -0.09], [0.06, 0.09, -0.21], [-0.11, -0.2, 0.13]]}, {"site": "B6", "mean": 0.06, "tensor": [[0.11, -0.07, -0.19], [-0.13, -0.02, 0.12], [-0.22, 0.07, 0.11]]}, {"site": "H1", "mean": -0.25, "tensor": [[-0.15, 0.01, -0.12], [0, -0.13, 0.05], [-0.16, 0.07, -0.48]]}, {"site": "H2", "mean": -0.24, "tensor": [[-0.42, 0.2, -0.02], [0.2, -0.21, 0.01], [-0.01, 0.01, -0.1]]}, {"site": "H3", "mean": -0.27, "tensor": [[-0.36, 0.22, -0.09], [0.23, -0.29, 0.09], [-0.09, 0.09, -0.17]]}, {"site": "H4", "mean": -0.26, "tensor": [[-0.12, -0.11, -0.02], [-0.07, -0.51, -0.1], [-0.01, -0.12, -0.14]]}, {"site": "H5", "mean": -0.24, "tensor": [[-0.1, -0.03, 0.03], [-0.03, -0.25, 0.2], [0.03, 0.2, -0.36]]}, {"site": "H6", "mean": -0.25, "tensor": [[-0.24, 0.07, 0.17], [0.11, -0.15, -0.15], [0.2, -0.11, -0.37]]}], "infrared_active_frequencies_cm-1": [56, 70, 92, 102, 109, 145, 160, 161, 167, 546, 546, 548, 550, 552, 552, 559, 559, 563, 563, 717, 721, 726, 730, 744, 746, 760, 763, 767, 769, 773, 773, 775, 778, 781, 784, 784, 785, 800, 801, 879, 881, 892, 893, 897, 897, 922, 922, 951, 953, 959, 963, 969, 971, 1016, 1016, 1032, 1032, 1083, 1085, 1104, 1106, 1121, 1121, 2541, 2541, 2548, 2553, 2562, 2565, 2572, 2578, 2578, 2579, 2582, 2591], "permittivity_that_each_adds": [0.0, 0.0, 0.66, 0.01, 0.03, 0.14, 0.38, 0.44, 0.02, 0.0, 0.0, 0.0, 0.0, 0.0, 0.0, 0.0, 0.0, 0.0, 0.0, 0.0, 0.0, 0.0, 0.0, 0.0, 0.0, 0.0, 0.0, 0.0, 0.0, 0.0, 0.0, 0.0, 0.0, 0.0, 0.0, 0.0, 0.0, 0.0, 0.0, 0.0, 0.0, 0.0, 0.0, 0.0, 0.0, 0.0, 0.0, 0.0, 0.0, 0.0, 0.0, 0.0, 0.0, 0.0, 0.0, 0.0, 0.0, 0.0, 0.0, 0.0, 0.0, 0.0, 0.0, 0.0, 0.0, 0.0, 0.0, 0.0, 0.01, 0.0, 0.01, 0.0, 0.0, 0.0, 0.0], "other_optical_frequencies_cm-1": [35, 80, 88, 106, 119, 122, 134, 139, 150, 158, 180, 186, 588, 590, 591, 591, 594, 595, 601, 601, 603, 604, 681, 684, 692, 693, 694, 697, 701, 702, 761, 766, 769, 775, 776, 779, 796, 797, 806, 810, 820, 820, 935, 936, 940, 942, 944, 947, 955, 957, 963, 964, 972, 972, 984, 985, 990, 992, 1008, 1008, 1020, 1020, 1023, 1024, 1038, 1038, 2548, 2551, 2551, 2558, 2562, 2567, 2571, 2574, 2575, 2580, 2600, 2602], "highest_polar_longitudinal_frequency_cm-1": 2593}, "ground_state": {"method": "r²SCAN", "program": "dft", "energy_above_hull_meV_per_atom": 0, "magnetic_order": "none"}, "notes_on_the_results": {"notes": ["Of the 1.75 that the ions add to the mean permittivity, 0.66 comes from the vibration at 92 cm⁻¹ (kinetic energy 78% Na and 20% B), 0.44 from that at 161 cm⁻¹ (74% Na and 24% B) and 0.38 from that at 160 cm⁻¹ (78% Na and 20% B). The polar vibrations' mean frequency, weighted by what each adds and taken over inverse squares, is 120 cm⁻¹.", "The lowest optical vibration's kinetic energy is 73% Na and 21% B, and the highest one's 91% H.", "The lowest vibration at Γ, at 35 cm⁻¹, is too near zero to tell whether the crystal would distort.", "The structure's symmetry forbids piezoelectricity.", "The remaining notes are on the crystal's structure and ground state.", "Learned potentials relaxed some other structures of this formula and put them higher, and DFT didn't calculate them, so one may still be lower."]}, "run_times": {"this_property": ["r²SCAN DFPT Γ-point phonons, permittivity and Born charges with their ground state (52 atoms, 24 k-points): 15 min on 16 vCPUs (AMD EPYC)."]}}